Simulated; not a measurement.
{"defect": "a vacancy of O", "passivant": "N", "place": "0.4 Å into the amorphous SiO₂ from interface 1, Si(001) under SiO₂", "stack": "SiO₂ on Si(001) (model 3)", "series": ["the passivants of one O vacancy (at O203, a vacancy of O) in a stack of SiO₂ on Si(001) (model 3), by the passivant", "N at the O vacancy of amorphous SiO₂ in a stack of SiO₂ on Si(001) (model 3), by its depth at interface 1, Si(001) under SiO₂"], "model": "The clean cell has 208 atoms and is 10.9 × 10.9 Å in the plane. It repeats 18 Å of Si and 12 Å of amorphous SiO₂, with no vacuum. In the plane the Si has r²SCAN's lattice constant (a = 5.444 Å). The film is one small, fully bonded network of about 2.2 g/cm³, which stands in for the glass. The channel's atoms with one, two and three bonds to O number 2, 5 and 2 at interface 1, and 2, 5 and 0 at interface 2. The cell is one of 48 networks that were annealed by switching bonds under a model of springs, with six H atoms on chosen sorts of site. The learned potential PET-MAD relaxed the lowest, and r²SCAN chose among eight for a low energy, a clean gap, a small field in the channel and a usual density. The cell was aged until 47 anneals and pushes with PET-MAD proposed nothing that r²SCAN put 0.01 eV lower. r²SCAN then relaxed its atoms and its period. A real interface has many local structures, and this is only one. The disorder of so small a cell leaves a built-in field of about 0.5 V/nm in the film, in HSE06, which shifts its levels with depth.", "method": "Plane-wave PAW DFT in our DFT code, with waves that fade out about a cutoff of 510 eV and end at 561, the one k-point (¼, ¼, ¼) and 0.01 eV of Gaussian smearing. The meta-GGA r²SCAN and the screened hybrid HSE06 each relaxed all the atoms, at a fixed lattice. The learned potential PET-MAD, which knows no charge, relaxed 46 starts of the bare defect and 94 with the passivant, and proposed their forms. Rough neutral single points, and then the relaxed states' orbitals, suggested which charges could be stable with the Fermi level between about -1.6 and 2.7 eV on HSE06's scale below. No charge past ±4 was tried, nor past ±2 in a cell that differs from the clean one only by an O atom or an added H. r²SCAN relaxed the likeliest forms, and any that were built by rule, with the charge +2, +1 or 0 when bare and +1, 0 or −1 with the passivant. In each charge that the bare defect or the passivated one held, it also relaxed any new form among the lowest two that another learned potential found from those forms and 32 or more distortions. For the bare and the passivated defect that search had two rounds, whose starts and forms are counted together, repeats included. The second had more and other distortions, and handed up to twice as many forms to r²SCAN. A state of the passivated defect had counted only by a dangling bond that the defect had made further out, so its charge and those beside it then had two more rounds of the search from distortions. HSE06 relaxed the lowest of them, and further starts. Each charge's lowest state was then solved again with a free spin and a search for lower electronic states. A charge counts only if it stays at the defect, and its periodic images are removed by this study's own solution of Komsa and Pasquarello's model for layered dielectrics. The single points are only of the charges that HSE06 holds. So small a cell can't show a shallow level. A layer's band edges are calculated apart, in the same functional on a k-mesh, and lined up by the potential at its inner atoms. They are the bulk material's, and lack a thin layer's confinement, though a monolayer's are those of the lone sheet. A crystal's have r²SCAN's shift from spin–orbit coupling, which nothing else has, and a glass's lie in the tails of its bands. No energy has vibrations or temperature.", "known_errors": "Against 10 measured activation energies of H₂'s reaction with dangling bonds and of the H's loss, with zero-point terms, HSE06 was 0.35 eV off on average (16% of their size). That missed our marks, but beat predicting no change between like cases. The others' mean misses were: HISS 0.36 eV (17%), r²SCAN 0.39 eV (18%). At the Si and Ge of a channel, its barriers counted from H₂ in the gas were on average 0.33 eV too low (21%), and its energies to free an H atom 0.48 eV too high (18%). Some of the measured barriers count from H₂ dissolved in the oxide, which could move that first error by 0.1 eV (6%) either way. Those are all in Si, SiGe, SiC or SiO₂, and no other material's, passivant's or step's energy was checked. r²SCAN's anharmonic X–H stretches were on average 2.6% from 12 measured ones, some of them on free surfaces. That failed our check, as it did no better between like cases than predicting no change. Against 10 measured levels of dangling bonds at Si and SiC under SiO₂, HSE06 was 0.58 eV off on average (28% of the gap). That failed our check, as it did no better between like cases than predicting no change. On Si its +1/0 levels were on average 0.31 eV too low (28%), and its 0/−1 levels 0.13 eV too high (12%). On SiC those of a C adatom over a second-layer C, which may not be the measured centre, were 2.01 eV too high (62%). Against 46 measured levels of main-group defects in bulk crystals, placed in the middle of such stacks' channels, HSE06 gave a value for 43, and was 0.13 eV off on average (7% of the gap). That missed our marks, but beat predicting no change between like cases. Against 24 measured levels of transition metals placed likewise, HSE06 was 0.18 eV off on average (13% of the gap). That passed our check. Against 9 measured levels in insulators, which are less surely assigned, HSE06 gave a value for 7, and was 0.54 eV off on average (8% of the insulator's calculated gap), mostly too low. That missed our marks, but beat predicting no change between like cases. Against 36 measured valence offsets at insulators, HSE06 was 0.73 eV off on average (36% of their size), mostly too low. That missed our marks, but beat predicting no change between like cases. HSE06's isotropic hyperfine couplings were a median of 22% from 9 measured ones. That missed our marks, but beat predicting no change between like cases. This stack's HSE06 barrier for holes from Si into amorphous SiO₂, as a mean over its interfaces, is 0.69 eV (15%) under the median of 4 laboratories' measurements. This stack's HSE06 barrier for electrons from the valence edge of Si into amorphous SiO₂, as a mean over its interfaces, is 0.55 eV (13%) under the median of 2 laboratories' measurements. A 4×4 k-mesh moved r²SCAN's formation energies of seven defects by up to 0.03 eV (about 1%) in a stack on Si that is 12 Å wide, and a Si vacancy's by 0.18 eV (about 5%) in one of 11 Å. The search for forms had one round unless the method says two, and it can miss a lower one, above all in a glass. After one round, a harder search put some charge over 0.1 eV lower in r²SCAN in 18 of 70 random defects, by 0.55 eV on average (19% of those formation energies) and up to 1.3. After two, a third round did so in 8 of 50 others, by 0.47 eV on average (23% of those formation energies) and up to 1.0. A state with fewer than two unpaired electrons had our DFT code's light search for lower electronic states, and its standard one lowered none of 180 such states. In 139 defects, VASP's r²SCAN levels on the same structures differed by 0.02 eV on average (0.8% of the first layer's HSE06 gap). In 73 cases drawn at random, a wider search from another seed found a passivated form over 0.1 eV lower in r²SCAN for 21, by up to 3.44 eV (74% of its binding energy). In 69 cases, VASP's r²SCAN binding energy on the same structures differed by 0.03 eV on average (0.5%).", "notes": ["In HSE06's charge +1, 0 and −1 the passivated vacancy has moved or spread, by the test that the bare one has. Such a charge's energies and levels include that rearrangement.", "Bare: The defect may have further levels in its own layer's wider gap, since a charge whose orbital lies in the bands of Si can't be kept on it here.", "Bare: At a level outside the gap of Si, one of the two charges would in time give its carrier to those bands. It stays at the defect here, since this thin cell's gap is wider or its own atoms hold it.", "Bare: In a separate study of the same states, a cell of twice the area moved HSE06's level +2/+1 by -0.17 eV (15% of the gap) and +1/0 by +0.16 eV (15% of the gap). So the levels aren't converged to better than that."], "conventions": "Edges, levels and orbitals count from each functional's own valence edge of Si, where that layer comes nearest to the bare defect. A built-in field makes that edge vary with depth, which moves any energy that changes the charge. A binding energy is what it takes to remove the passivant, and a reaction energy is negative where passivation gives energy off. An energy at an edge or at mid-gap has the Fermi level there in Si, and each defect in its lowest held charge. Atoms keep their numbers in the clean stack, added ones follow those, and z runs across the layers. Each near atom is at its periodic image nearest the defect, so a bond may cross the cell's edge. An IAO charge is an atom's charge in our DFT code's intrinsic atomic orbitals.", "band_edges_eV": {"HSE06": {"Si": {"valence": 0.0, "conduction": 1.13}, "amorphous SiO₂": {"valence": -3.45, "conduction": 4.02}}, "HISS": {"Si": {"valence": 0.0, "conduction": 1.41}, "amorphous SiO₂": {"valence": -3.95, "conduction": 4.59}}, "TASK": {"Si": {"valence": 0.0, "conduction": 1.0}, "amorphous SiO₂": {"valence": -3.27, "conduction": 5.23}}, "r²SCAN": {"Si": {"valence": 0.0, "conduction": 0.76}, "amorphous SiO₂": {"valence": -2.87, "conduction": 3.49}}, "G₀W₀ from HSE06, in the bulk crystal, on HSE06's scale, with no like correction to the defect's levels": {"known_error": "G₀W₀'s edges aren't shown to be better than the hybrids'. It has no vertex terms or vibrations, its gap of Si is 1.41 eV, or 26% over the 1.12 measured at room temperature, and a start from r²SCAN made seven crystals' gaps 6 to 15% narrower.", "Si": {"valence": -0.55, "conduction": 0.86}}}, "binding_energy_eV": {"against a free N atom": {"with both in charge +1": {"HSE06": 9.6, "HISS": 9.58, "r²SCAN": 9.63}, "with both in charge 0": {"HSE06": 6.52, "HISS": 6.52, "r²SCAN": 6.69}, "at the valence edge": {"HSE06": 7.05, "HISS": 7.23, "r²SCAN": 6.95}, "at mid-gap": {"HSE06": 6.52, "HISS": 6.52, "r²SCAN": 6.69}, "at the conduction edge": {"HSE06": 6.71, "HISS": 6.62, "r²SCAN": 6.74}}}, "reaction_energy_at_mid-gap_eV": {"exchanging atoms with N₂ molecules": {"HSE06": -1.61, "HISS": -1.83, "r²SCAN": -1.9}, "from NH₃, giving off 3/2 H₂": {"HSE06": -0.5, "HISS": -0.61, "r²SCAN": -0.91}}, "effect on the gap of Si": {"bare, it is neutral across the gap; with the passivant, it has a deep level in the gap": ["HSE06", "HISS", "TASK", "r²SCAN"]}, "lowest_held_charges_as_the_Fermi_level_rises_through_that_gap": {"bare": {"HSE06": ["0"], "HISS": ["0"], "TASK": ["0"], "r²SCAN": ["0"]}, "passivated": {"HSE06": ["+1", "0", "−1"], "HISS": ["+1", "0", "−1"], "TASK": ["+1", "0", "−1"], "r²SCAN": ["+1", "0", "−1"]}}, "charge_transition_levels_eV": {"bare": {"+2/0": {"HSE06": -1.14, "HISS": -0.99, "TASK": -1.5, "r²SCAN": -1.34}}, "passivated": {"+1/0": {"HSE06": 0.53, "HISS": 0.71, "TASK": 0.2, "r²SCAN": 0.26}, "0/−1": {"HSE06": 0.94, "HISS": 1.3, "TASK": 0.76, "r²SCAN": 0.71}}}, "agreement_of_the_functionals": {"spread_of_the_binding_energy_at_mid-gap": "0.17 eV, or 3% of HSE06's binding energy", "all_give_the_reaction_with_the_elements_one_sign": true}, "bare_at_mid-gap_in_HSE06": [{"charge": "0", "net_spin_moment_mu_B": 0, "atoms": [{"atom": "Si123", "bonds_angstrom": {"O188": 1.624, "O171": 1.634, "O152": 1.648, "Si95": 2.384}, "bond_angles_degrees": [100.6, 104.1, 106.2, 113.3, 115.8, 117.1], "iao_charge": 1.47, "iao_charge_in_the_clean_stack": 1.83}, {"atom": "Si98", "bonds_angstrom": {"O208": 1.662, "Si95": 2.261, "Si90": 2.351, "Si84": 2.392}, "bond_angles_degrees": [98.7, 105.0, 108.1, 114.1, 114.6, 116.0], "iao_charge": 0.54, "iao_charge_in_the_clean_stack": 1.06}, {"atom": "Si84", "bonds_angstrom": {"Si92": 2.328, "Si76": 2.333, "Si79": 2.372, "Si98": 2.392}, "bond_angles_degrees": [93.3, 97.7, 104.0, 109.4, 112.6, 138.4], "iao_charge": -0.09, "iao_charge_in_the_clean_stack": 0.0}, {"atom": "Si95", "bonds_angstrom": {"Si98": 2.261, "Si103": 2.367, "Si123": 2.384, "Si85": 2.441}, "bond_angles_degrees": [94.0, 98.6, 110.3, 115.9, 118.3, 120.8], "iao_charge": -0.14, "iao_charge_in_the_clean_stack": -0.11}], "distances_across_the_defect_angstrom": {"Si123–Si98": 3.94}, "new_bonds_angstrom": {"Si84–Si98": 2.39, "Si95–Si123": 2.38}, "broken_bonds_angstrom": {"Si84–Si95": 3.77}, "largest_move_of_a_host_atom_angstrom": {"within 5 Å": 1.42, "beyond": 0.38}, "included_correction_for_periodic_images_eV": 0.0}], "passivated_in_HSE06": [{"charge": "+1", "net_spin_moment_mu_B": 0, "atoms": [{"atom": "N209", "bonds_angstrom": {"Si98": 1.748, "Si123": 1.753, "Si95": 1.826}, "bond_angles_degrees": [114.0, 120.5, 125.3], "iao_charge": -1.08}, {"atom": "Si90", "bonds_angstrom": {"O107": 1.894, "Si81": 2.319, "Si82": 2.325, "Si98": 2.366}, "bond_angles_degrees": [99.1, 102.9, 106.2, 109.7, 118.3, 118.4], "iao_charge": 0.28, "iao_charge_in_the_clean_stack": 0.47}, {"atom": "O108", "bonds_angstrom": {"Si97": 1.649, "Si98": 1.676}, "bond_angles_degrees": [120.7], "iao_charge": -0.88, "iao_charge_in_the_clean_stack": -0.89}, {"atom": "Si95", "bonds_angstrom": {"N209": 1.826, "Si85": 2.415, "Si103": 2.429, "Si84": 2.486}, "bond_angles_degrees": [98.1, 103.5, 107.5, 107.8, 116.6, 123.8], "iao_charge": 0.44, "iao_charge_in_the_clean_stack": -0.11}, {"atom": "Si98", "bonds_angstrom": {"O208": 1.62, "O108": 1.676, "N209": 1.748, "Si90": 2.366}, "bond_angles_degrees": [89.4, 101.9, 105.3, 115.8, 117.4, 127.7], "iao_charge": 1.37, "iao_charge_in_the_clean_stack": 1.06}], "new_bonds_angstrom": {"Si90–O107": 1.89, "Si95–N209": 1.83, "Si98–O108": 1.68, "Si98–N209": 1.75, "Si123–N209": 1.75}, "broken_bonds_angstrom": {"Si90–O108": 2.88, "Si95–Si98": 3.0}, "largest_move_of_a_host_atom_angstrom": {"within 5 Å": 1.14, "beyond": 0.44}, "included_correction_for_periodic_images_eV": 0.05}, {"charge": "0", "net_spin_moment_mu_B": 1, "atoms": [{"atom": "N209", "bonds_angstrom": {"Si123": 1.736, "Si98": 1.749, "Si95": 1.82}, "bond_angles_degrees": [109.4, 123.0, 127.7], "iao_charge": -1.09}, {"atom": "Si90", "bonds_angstrom": {"Si81": 2.271, "Si98": 2.282, "Si82": 2.295}, "bond_angles_degrees": [109.0, 123.5, 124.6], "iao_charge": -0.14, "iao_charge_in_the_clean_stack": 0.47}, {"atom": "O108", "bonds_angstrom": {"Si97": 1.659, "Si98": 1.664}, "bond_angles_degrees": [128.6], "iao_charge": -0.88, "iao_charge_in_the_clean_stack": -0.89}, {"atom": "Si95", "bonds_angstrom": {"N209": 1.82, "Si85": 2.419, "Si103": 2.42, "Si84": 2.497}, "bond_angles_degrees": [98.1, 103.6, 103.9, 109.7, 117.0, 125.3], "iao_charge": 0.44, "iao_charge_in_the_clean_stack": -0.11}, {"atom": "Si98", "bonds_angstrom": {"O208": 1.628, "O108": 1.664, "N209": 1.749, "Si90": 2.282}, "bond_angles_degrees": [100.8, 104.0, 104.5, 106.3, 115.7, 126.3], "iao_charge": 1.38, "iao_charge_in_the_clean_stack": 1.06}], "new_bonds_angstrom": {"Si95–N209": 1.82, "Si98–O108": 1.66, "Si98–N209": 1.75, "Si123–N209": 1.74}, "broken_bonds_angstrom": {"Si90–O108": 3.07, "Si95–Si98": 2.91}, "largest_move_of_a_host_atom_angstrom": {"within 5 Å": 1.07, "beyond": 0.37}, "hirshfeld_spins": {"Si90": 0.42}, "hyperfine_couplings_MHz": [{"atom": "Si90", "isotope": "Si-29", "isotropic": -163.8, "principal_values": [-286.8, -103.3, -101.4]}, {"atom": "Si76", "isotope": "Si-29", "isotropic": -76.0, "principal_values": [-79.2, -76.5, -72.2]}, {"atom": "Si77", "isotope": "Si-29", "isotropic": -57.3, "principal_values": [-59.7, -57.7, -54.6]}, {"atom": "Si82", "isotope": "Si-29", "isotropic": -22.8, "principal_values": [-24.7, -22.3, -21.4]}], "localised_orbitals": [{"eV": 0.08, "spin": "up", "filling": 1.0, "share_on_the_near_atoms": 0.5, "largest_shares": {"Si90": 0.37}}], "included_correction_for_periodic_images_eV": 0.0, "near_atoms_angstrom": {"N209": [0.0, 0.0, 0.0], "Si123": [1.03, -0.68, 1.23], "Si98": [-1.71, -0.27, -0.23], "Si95": [0.61, 1.11, -1.3], "O208": [-2.38, 1.18, 0.06], "O188": [0.14, -0.87, 2.56], "O171": [1.57, -2.16, 0.81], "O152": [2.31, 0.27, 1.56], "O108": [-2.65, -1.39, 0.58], "Si90": [-1.89, -1.04, -2.37], "Si103": [1.79, 2.84, -0.09], "Si85": [1.89, -0.16, -2.92], "Si101": [2.16, -3.05, -0.43], "Si125": [2.83, 1.82, 1.8], "Si84": [-0.82, 2.38, -2.91], "O200": [-0.35, 3.26, 2.19], "Si127": [-0.53, -1.85, 3.66], "Si82": [-0.81, -2.92, -3.14], "Si97": [-4.1, -2.05, 0.11], "Si81": [-3.72, -0.12, -3.34]}}, {"charge": "−1", "net_spin_moment_mu_B": 0, "atoms": [{"atom": "N209", "bonds_angstrom": {"Si123": 1.724, "Si98": 1.764, "Si95": 1.825}, "bond_angles_degrees": [106.3, 124.4, 129.0], "iao_charge": -1.1}, {"atom": "Si90", "bonds_angstrom": {"Si98": 2.269, "Si81": 2.291, "Si82": 2.306}, "bond_angles_degrees": [104.5, 119.1, 119.4], "iao_charge": -0.36, "iao_charge_in_the_clean_stack": 0.47}, {"atom": "O108", "bonds_angstrom": {"Si97": 1.653, "Si98": 1.668}, "bond_angles_degrees": [127.4], "iao_charge": -0.89, "iao_charge_in_the_clean_stack": -0.89}, {"atom": "Si95", "bonds_angstrom": {"N209": 1.825, "Si85": 2.406, "Si103": 2.448, "Si84": 2.477}, "bond_angles_degrees": [99.1, 101.0, 102.5, 111.2, 115.6, 128.0], "iao_charge": 0.44, "iao_charge_in_the_clean_stack": -0.11}, {"atom": "Si98", "bonds_angstrom": {"O208": 1.64, "O108": 1.668, "N209": 1.764, "Si90": 2.269}, "bond_angles_degrees": [99.4, 102.6, 105.3, 109.6, 115.4, 124.9], "iao_charge": 1.35, "iao_charge_in_the_clean_stack": 1.06}], "new_bonds_angstrom": {"Si95–N209": 1.82, "Si98–O108": 1.67, "Si98–N209": 1.76, "Si123–N209": 1.72}, "broken_bonds_angstrom": {"Si90–O108": 3.24, "Si95–Si98": 2.87}, "largest_move_of_a_host_atom_angstrom": {"within 5 Å": 1.09, "beyond": 0.36}, "localised_orbitals": [{"eV": 0.74, "spin": "both", "filling": 1.0, "share_on_the_near_atoms": 0.48, "largest_shares": {"Si90": 0.3}}], "included_correction_for_periodic_images_eV": -0.03}], "higher_forms_with_the_passivant": {"charge +1": {"r²SCAN": [{"eV_higher": 0.92, "net_spin_moment_mu_B": 0, "new_bonds_angstrom": {"Si95–N209": 1.82, "Si98–N209": 1.67, "Si123–N209": 1.74}}, {"eV_higher": 1.61, "net_spin_moment_mu_B": 0, "new_bonds_angstrom": {"Si95–Si96": 2.63, "Si98–N209": 1.72, "Si103–N209": 1.81, "Si123–N209": 1.73}, "broken_bonds_angstrom": {"Si96–Si103": 3.4}}, {"eV_higher": 1.77, "net_spin_moment_mu_B": 0, "new_bonds_angstrom": {"Si90–O107": 1.85, "Si95–N209": 1.8, "Si98–N209": 1.79, "Si123–N209": 1.75}, "broken_bonds_angstrom": {"Si90–Si98": 3.86, "Si95–Si98": 3.14}}]}, "charge 0": {"HSE06": [{"eV_higher": 0.29, "net_spin_moment_mu_B": 1, "new_bonds_angstrom": {"Si90–O107": 1.7, "Si95–N209": 1.81, "Si98–O108": 1.67, "Si98–N209": 1.74, "Si123–N209": 1.74}, "broken_bonds_angstrom": {"Si89–O107": 2.67, "Si90–O108": 2.93, "Si95–Si98": 2.92}}], "r²SCAN": [{"eV_higher": 0.26, "net_spin_moment_mu_B": 1, "new_bonds_angstrom": {"Si90–O107": 1.7, "Si95–N209": 1.82, "Si98–O108": 1.67, "Si98–N209": 1.74, "Si123–N209": 1.74}, "broken_bonds_angstrom": {"Si89–O107": 2.67, "Si90–O108": 2.94, "Si95–Si98": 2.93}}, {"eV_higher": 0.7, "net_spin_moment_mu_B": 1, "new_bonds_angstrom": {"Si90–Si95": 2.4, "Si95–N209": 1.84, "Si98–O108": 1.66, "Si98–N209": 1.77, "Si123–N209": 1.73}, "broken_bonds_angstrom": {"Si90–O108": 3.22, "Si95–Si98": 2.67, "Si95–Si103": 3.64}}, {"eV_higher": 1.25, "net_spin_moment_mu_B": 1, "new_bonds_angstrom": {"Si98–N209": 1.61, "Si123–N209": 1.64}}, {"eV_higher": 1.46, "net_spin_moment_mu_B": 1, "new_bonds_angstrom": {"Si98–N209": 1.75, "Si103–N209": 1.83, "Si123–N209": 1.71}, "broken_bonds_angstrom": {"Si96–Si103": 3.27}}, {"eV_higher": 1.87, "net_spin_moment_mu_B": 1, "new_bonds_angstrom": {"Si95–N209": 1.81, "Si98–N209": 1.79, "Si123–N209": 1.75}, "broken_bonds_angstrom": {"Si90–Si98": 3.42, "Si95–Si98": 3.15}}, {"eV_higher": 1.9, "net_spin_moment_mu_B": 1, "new_bonds_angstrom": {"Si90–N209": 1.8, "Si98–N209": 1.75, "Si123–N209": 1.71}, "broken_bonds_angstrom": {"Si81–Si90": 3.42}}, {"eV_higher": 2.16, "net_spin_moment_mu_B": 1, "new_bonds_angstrom": {"Si84–Si98": 2.39, "Si95–N209": 1.65, "Si123–N209": 1.67}, "broken_bonds_angstrom": {"Si84–Si95": 3.63}}]}, "charge −1": {"HSE06": [{"eV_higher": 0.75, "net_spin_moment_mu_B": 0, "new_bonds_angstrom": {"Si90–O107": 1.68, "Si95–N209": 1.82, "Si98–O108": 1.66, "Si98–N209": 1.74, "Si123–N209": 1.73}, "broken_bonds_angstrom": {"Si89–O107": 2.72, "Si90–O108": 2.97, "Si95–Si98": 2.89}}, {"eV_higher": 0.79, "net_spin_moment_mu_B": 0, "new_bonds_angstrom": {"Si98–N209": 1.61, "Si123–N209": 1.61}}], "r²SCAN": [{"eV_higher": 0.62, "net_spin_moment_mu_B": 0, "new_bonds_angstrom": {"Si90–O107": 1.69, "Si95–N209": 1.82, "Si98–O108": 1.67, "Si98–N209": 1.74, "Si123–N209": 1.73}, "broken_bonds_angstrom": {"Si89–O107": 2.72, "Si90–O108": 2.97, "Si95–Si98": 2.9}}, {"eV_higher": 0.73, "net_spin_moment_mu_B": 0, "new_bonds_angstrom": {"Si98–N209": 1.61, "Si123–N209": 1.61}}, {"eV_higher": 1.19, "net_spin_moment_mu_B": 0, "new_bonds_angstrom": {"Si90–Si95": 2.43, "Si98–Si103": 2.49, "Si98–N209": 1.62, "Si123–N209": 1.62}, "broken_bonds_angstrom": {"Si90–Si98": 3.55, "Si95–Si103": 3.75}}, {"eV_higher": 1.54, "net_spin_moment_mu_B": 0, "new_bonds_angstrom": {"Si84–Si98": 2.35, "Si95–N209": 1.65, "Si123–N209": 1.63}, "broken_bonds_angstrom": {"Si84–Si95": 3.73}}, {"eV_higher": 1.65, "net_spin_moment_mu_B": 0, "new_bonds_angstrom": {"Si95–N209": 1.83, "Si98–N209": 1.77, "Si123–N209": 1.72}, "broken_bonds_angstrom": {"Si90–Si98": 3.35, "Si95–Si98": 3.05}}, {"eV_higher": 1.84, "net_spin_moment_mu_B": 0, "new_bonds_angstrom": {"Si90–N209": 1.85, "Si98–N209": 1.75, "Si123–N209": 1.69}, "broken_bonds_angstrom": {"Si81–Si90": 3.11}}]}}, "run_times": ["r²SCAN relaxation in our DFT code, 18 runs (207 to 208 atoms): 37 to 412 s each on 16 vCPUs (AMD EPYC, AMD EPYC 9755, Intel Xeon).", "search of the defect's forms with the learned potential PET-MAD, 4 runs (207 to 208 atoms): 210 to 530 s each on 16 vCPUs (AMD EPYC).", "r²SCAN single point with a search for lower states in our DFT code, 5 runs (207 to 208 atoms): 67 to 263 s each on 16 vCPUs (AMD EPYC, Intel Xeon).", "r²SCAN rough single points on the proposed forms in our DFT code, 8 runs (207 to 208 atoms): 19 to 371 s each on 16 vCPUs (AMD EPYC, AMD EPYC 9755, Intel Xeon, Intel Xeon 6975P-C, Intel Xeon Platinum 8259CL, Intel Xeon Platinum 8488C).", "relaxations with a learned potential, and not DFT, 18 runs (207 to 208 atoms): 3 to 18 s each on one shared H100.", "HSE06 relaxation in our DFT code (208 atoms): 17 s on one H200.", "HSE06 single point with a search for lower states in our DFT code (208 atoms): 27 s on one H200.", "HSE06 relaxation in our DFT code, 6 runs (207 atoms): 261 to 1,580 s each on 16 vCPUs (Intel Xeon, Intel Xeon 6975P-C).", "HSE06 single point with a search for lower states in our DFT code, 3 runs (207 atoms): 754 to 1,811 s each on 16 vCPUs (Intel Xeon, Intel Xeon 6975P-C).", "r²SCAN relaxation in our DFT code, 26 runs (208 atoms): 10 to 17 s each on one H100.", "r²SCAN single point with a search for lower states in our DFT code, 7 runs (208 atoms): 9 to 30 s each on one H100.", "HSE06 relaxation in our DFT code, 7 runs (208 atoms): 13 to 21 s each on one H100.", "HSE06 single point with a search for lower states in our DFT code, 5 runs (208 atoms): 26 to 30 s each on one H100.", "HISS single point with a search for lower states in our DFT code, 3 runs (207 atoms): 884 to 2,282 s each on 16 vCPUs (Intel Xeon).", "HISS single point with a search for lower states in our DFT code (208 atoms): 50 s on one H200.", "TASK single point with a search for lower states in our DFT code, 4 runs (207 to 208 atoms): 72 to 285 s each on 16 vCPUs (AMD EPYC, Intel Xeon).", "HISS single point with a search for lower states in our DFT code, 3 runs (208 atoms): 40 to 44 s each on one H100.", "TASK single point with a search for lower states in our DFT code, 3 runs (208 atoms): 10 to 12 s each on one H100."]}